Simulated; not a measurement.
{"formula": "CaNi2Si", "space_group": "P6_3/mmc", "property": "plasma frequency and Fermi velocity", "method": {"name": "r²SCAN", "program": "The DFT code and BoltzTraP2 26.3.1", "known_error": "In our tests on 28 metals, its plasma frequencies missed the measured ones by 13% in the median and were mostly too high, most of all in the magnets Fe and FeSn, at 1.7 and 2.6 times the measured."}, "notes": ["BoltzTraP2 interpolated the bands from 2000 irreducible k-points. The sums over the Fermi surface are at 300 K, without spin–orbit coupling. The plasma frequency is Drude's, unscreened. All electrons are taken to have one mean free path λ, which isn't calculated. Correlations that make electrons heavier are left out."], "values": {"plasma_frequency_eV": 5.5, "rms_fermi_velocity_1e5_m_per_s": 6.0, "resistivity_times_mean_free_path_1e-16_ohm_m2": 10.2, "lowest_plasma_frequency_eV": 2.6, "highest_plasma_frequency_eV": 6.49, "resistivity_times_mean_free_path_along_best_axis_1e-16_ohm_m2": 7.5, "resistivity_times_mean_free_path_along_worst_axis_1e-16_ohm_m2": 37.1}, "structure": {"cell": {"a": 3.958, "c": 9.858}, "sites": [["Ca", "2c", "1/3", "2/3", 0.25], ["Ni", "4f", "1/3", "2/3", 0.5385], ["Si", "2a", 0, 0, 0]], "relaxed_in": "r²SCAN", "starting_structure": "a measured one from the Crystallography Open Database"}, "ground_state": {"method": "r²SCAN", "program": "dft", "energy_above_hull_meV_per_atom": 0, "magnetic_order": "none"}, "notes_on_the_results": {"notes": ["The plasma frequency is 6.49 eV in the ab plane and 2.60 along c, with a root mean square of 5.50.", "The resistivity times λ is 7.50 × 10⁻¹⁶ Ω m² in the ab plane and 37.1 along c, with a harmonic mean of 10.2."]}, "run_times": {"this_property": ["r²SCAN single point with band energies, 2 runs (8 atoms, 400 k-points): 8 s (bands at 57 k-points) and 11 s (bands at 132 k-points) on 4 vCPUs (AMD EPYC).", "r²SCAN single point with band energies, 8 runs (8 atoms, 400 k-points): from 6 s (bands at 320 k-points) to 18 s (bands at 1,000 k-points) on 16 vCPUs (AMD EPYC), summing to 83 s.", "BoltzTraP2, band interpolation and Boltzmann transport, 5 runs (8 atoms, 4 bands): from 6 s (336 irreducible k-points) to 37 s (2,000 irreducible k-points) on 4 vCPUs (AMD EPYC), summing to 67 s.", "Together these used 28 vCPU-minutes."]}}